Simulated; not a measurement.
{"formula": "Sc4SiC2Sb", "space_group": "P-6m2", "property": "plasma frequency and Fermi velocity", "method": {"name": "r²SCAN", "program": "The DFT code and BoltzTraP2 26.3.1", "known_error": "In our tests on 28 metals, its plasma frequencies missed the measured ones by 13% in the median and were mostly too high, most of all in the magnets Fe and FeSn, at 1.7 and 2.6 times the measured."}, "notes": ["BoltzTraP2 interpolated the bands from 300 irreducible k-points. The sums over the Fermi surface are at 300 K, without spin–orbit coupling. The plasma frequency is Drude's, unscreened. All electrons are taken to have one mean free path λ, which isn't calculated. Correlations that make electrons heavier are left out."], "structure": {"cell": {"a": 3.367, "c": 14.015}, "sites": [["Sc", "2g", 0, 0, 0.3261], ["Sc", "2h", "1/3", "2/3", 0.1523], ["Si", "1a", 0, 0, 0], ["C", "2i", "2/3", "1/3", 0.2442], ["Sb", "1d", "1/3", "2/3", 0.5]], "relaxed_in": "r²SCAN", "starting_structure": "a calculated one from the Open Quantum Materials Database"}, "values": {"plasma_frequency_eV": 4.78, "rms_fermi_velocity_1e5_m_per_s": 7.16, "resistivity_times_mean_free_path_1e-16_ohm_m2": 18.1, "lowest_plasma_frequency_eV": 0.99, "highest_plasma_frequency_eV": 5.81, "resistivity_times_mean_free_path_along_best_axis_1e-16_ohm_m2": 12.4, "resistivity_times_mean_free_path_along_worst_axis_1e-16_ohm_m2": 213}, "ground_state": {"method": "r²SCAN", "program": "dft", "energy_above_hull_meV_per_atom": 61, "magnetic_order": "none"}, "notes_on_the_results": {"notes": ["The plasma frequency is 5.81 eV in the ab plane and 0.99 along c, with a root mean square of 4.78. On their own k-mesh, these sums have 0.29 states per eV and atom at the Fermi level.", "The resistivity times λ is 12.4 × 10⁻¹⁶ Ω m² in the ab plane and 213 along c, with a harmonic mean of 18.1."]}, "run_times": {"this_property": ["r²SCAN single point with band energies, 2 runs (8 atoms, 432 k-points): 19 s (bands at 72 k-points) and 19 s (bands at 126 k-points) on 4 vCPUs (AMD EPYC).", "r²SCAN single point with band energies, 3 runs (8 atoms, 432 k-points): from 11 s (bands at 300 k-points) to 14 s (bands at 320 k-points) on 16 vCPUs (AMD EPYC), summing to 37 s.", "BoltzTraP2, band interpolation and Boltzmann transport, 3 runs (8 atoms, 5 bands): from 8 s (72 irreducible k-points) to 9 s (300 irreducible k-points) on 4 vCPUs (AMD EPYC), summing to 26 s.", "Together these used 14 vCPU-minutes."]}}